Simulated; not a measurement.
{"formula": "Mn3SnCl8", "space_group": "R-3m", "property": "band gap", "method": {"name": "HSE06, without phonons or spin–orbit coupling, but for the values that name the coupling", "program": "dft", "known_error": "We have no test on such magnets, and in our tests on 44 magnetic insulators of 3d metals HSE06 missed the measured gap by 0.7 eV on average."}, "notes": ["Whether the gap is direct is judged in the zone of the magnetic cell, which is twice as large as the crystal's primitive cell and folds its bands.", "Excitations within a partly filled d shell can absorb light far below this gap.", "That is with the moments along c, and is only an estimate, since a magnet's band edges may be other states in the two methods.", "The remaining notes are on the crystal's structure and ground state.", "r²SCAN+U+rVV10 can choose the wrong magnetic order, or give one to a crystal that really has none."], "caution": "The crystal's structure or ground state is in some doubt; see the notes after the results.", "structure": {"cell": {"a": 7.689, "c": 17.307}, "sites": [["Mn", "9d", 0.5, 0, 0.5], ["Sn", "3b", 0, 0, 0.5], ["Cl", "6c", 0, 0, 0.2467], ["Cl", "18h", 0.1521, 0.8479, 0.0856]], "relaxed_in": "r²SCAN+U+rVV10 (U = 1.7 eV on Mn)", "starting_structure": "a calculated one from the Alexandria database"}, "values": {"band_gap_eV": 3.99, "gap_type": "indirect", "least_direct_gap_eV": 4.11, "band_gap_with_spin_orbit_eV": 3.98, "sizes_of_the_largest_moments_within_atomic_spheres_μB": {"Mn": 4.52}}, "ground_state": {"method": "r²SCAN+U+rVV10", "program": "dft", "energy_above_hull_meV_per_atom": 47, "band_gap_eV": 3.33, "band_gap_with_spin_orbit_eV": 3.32, "magnetic_order": "antiferromagnetic", "kind_of_order_is_decided_in_this_method": false}, "notes_on_the_results": {"notes": ["The gap with spin–orbit coupling is HSE06's, less the 0.01 eV that the coupling takes from the gap in r²SCAN+U+rVV10 on this structure.", "The remaining notes are on the crystal's structure and ground state.", "The crystal's relaxation began in space group C2/m with 12 atoms in the primitive cell, and ended within 0.03 Å of the higher symmetry of space group R-3m.", "The magnetic order is undecided, since the lowest states are too close to rank with confidence.", "The gap depends on the order: in r²SCAN+U+rVV10 and on the same k-points, another state, with a net moment of 15.0 μB per formula unit, has a gap that is 0.10 eV narrower."]}, "run_times": {"this_property": ["HSE06 single point with band energies (24 atoms, 15 k-points, bands at 7 k-points, spin-polarised): 2.7 min on 16 vCPUs (Intel Xeon)."]}}